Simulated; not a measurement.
{"formula": "Bi2FeHfO6", "space_group": "P2_1/c", "property": "Bader charges", "method": {"name": "r²SCAN+U (U = 2.5 eV on Fe), with Bader's analysis of the density", "program": "our DFT code", "known_error": "In our tests on over 100 crystals, our DFT code's and VASP's mean charges of an element differed by 0.01 e in the median, and by about 0.3 e at most, in perchlorates, where our DFT code's match a calculation with all the electrons."}, "notes": ["A Bader charge is not an oxidation state: in a salt it's usually smaller, and in an alloy it also counts how the atoms share the space.", "Our own script averages the atoms' charges, and gives any maximum of the density on a bond between two like atoms of a non-metal or metalloid to those atoms.", "The values leave out spin–orbit coupling.", "The remaining notes are on the crystal's structure and ground state.", "In our tests on oxides, the gap in r²SCAN with a U missed measured ones by 0.5 eV on average, and was about as often too wide as too narrow.", "With spin–orbit coupling a gap in r²SCAN+U is usually too narrow, so it needn't be nearer the real one than the gap without.", "r²SCAN+U can choose the wrong magnetic order, or give one to a crystal that really has none."], "caution": "The crystal's structure or ground state is in some doubt; see the notes after the results.", "structure": {"cell": {"a": 5.578, "b": 6.016, "c": 9.561, "beta": 124.68}, "sites": [["Bi", "4e", 0.2399, 0.043, 0.7521], ["Fe", "2a", 0, 0, 0], ["Hf", "2d", 0.5, 0, 0.5], ["O", "4e", 0.1319, 0.1743, 0.4467], ["O", "4e", 0.2778, 0.6982, 0.444], ["O", "4e", 0.3688, 0.0368, 0.2474]], "relaxed_in": "r²SCAN+U (U = 2.5 eV on Fe)", "starting_structure": "a calculated one from the Alexandria database"}, "values": {"mean_charges_e": {"Bi": 1.93, "Fe": 1.48, "Hf": 2.67, "O": -1.33}, "mean_basin_volumes_Å3": {"Bi": 17.1, "Fe": 9.8, "Hf": 9.8, "O": 13.0}}, "ground_state": {"method": "r²SCAN+U", "program": "our DFT code", "energy_above_hull_meV_per_atom": 71, "magnetic_order": "antiferromagnetic"}, "notes_on_the_results": {"notes": ["The remaining notes are on the crystal's structure and ground state.", "The ground state's band edges weren't searched for again with spin–orbit coupling, so its gap with that may be too wide."]}, "run_times": {"this_property": ["Our DFT code, r²SCAN+U single point with Bader charges (40 atoms, 72 k-points, spin-polarised): 2.3 min on 16 vCPUs (AMD EPYC)."]}}